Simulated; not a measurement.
{"formula": "Sc3Zr4Ti", "space_group": "Pmm2", "property": "magnetic moments under pressure", "method": {"name": "r²SCAN, from cells of slightly less and more volume with the shape and atoms relaxed, at 0 K", "program": "dft", "known_error": "In our tests of r²SCAN on three strongly magnetic metals, the net moment's fall with pressure was within 12% of the measured one in two of them, but three times too small in YFe₂, and in 29 crystals whose d ln m/d ln V was 1 or more, another meta-GGA found no magnetic order in half, and typically differed by a factor of two in the rest."}, "caution": "The crystal's structure or ground state is in some doubt; see the notes after the results.", "values": {"log_moment_slope_with_log_volume": 10.4, "hydrostatic_bulk_modulus_GPa": 78.7}, "structure": {"cell": {"a": 3.17, "b": 4.916, "c": 11.693}, "sites": [["Sc", "1a", 0, 0, 0], ["Sc", "1b", 0, 0.5, 0.1333], ["Sc", "1c", 0.5, 0, 0.5079], ["Zr", "1a", 0, 0, 0.7405], ["Zr", "1b", 0, 0.5, 0.3989], ["Zr", "1c", 0.5, 0, 0.2463], ["Zr", "1d", 0.5, 0.5, 0.879], ["Ti", "1d", 0.5, 0.5, 0.6322]], "relaxed_in": "r²SCAN", "starting_structure": "a calculated one from the Alexandria database"}, "ground_state": {"method": "r²SCAN", "program": "dft", "energy_above_hull_meV_per_atom": 70, "magnetic_order": "antiferromagnetic", "kind_of_order_is_decided_in_this_method": false}, "notes_on_the_results": {"notes": ["With 2% less and more volume (steps of 0.02 in ln V), and the shape and atoms relaxed, in the same magnetic order, the pressure changes by +1.63 and −1.52 GPa, which is a bulk modulus of 78.7 GPa. Each 1% of volume changes a by 0.32%, b by 0.37% and c by 0.31%.", "The integral of the spin density's size, which is 0.11 μB per atom, changes by −20.43% when squeezed and by +20.98% when stretched, so d ln m/d ln V is 10.35.", "The remaining notes are on the crystal's structure and ground state.", "The magnetic order is undecided, since the lowest states are too close to rank with confidence. DFT often gives a metal weak moments that the real one lacks, so this one's may not be real."]}, "run_times": {"this_property": ["r²SCAN relaxation in a fixed cell, 8 runs (16 atoms, 288 k-points, spin-polarised): from 59 s (2 steps) to 3.4 min (4 steps) on 16 vCPUs, summing to 15 min."]}}